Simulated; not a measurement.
{"formula": "Rb2Cu2CrS4", "space_group": "P4_2/mcm", "property": "magnetic ordering temperature, exchange couplings and magnons", "method": {"name": "r²SCAN fit to collinear orders' energies, with a classical Monte Carlo", "program": "The DFT code and UppASD 6.0.2", "known_error": "On insulators in our tests, it came within a quarter of the measured ordering temperature for 8 of 17, and was mostly too high."}, "notes": ["These values belong to the calculated collinear order, which may well not be the real one, and another order would have others.", "The couplings are from the energies of collinear orders, with the relaxed crystal held. 12 runs were made, in cells of up to 36 atoms. The k-meshes have 24 to 75 points.", "The magnons are from linear spin-wave theory without anisotropy.", "The Curie–Weiss temperature is much rougher than an ordering temperature, and can have the wrong sign where couplings compete.", "A coupling's neighbours are the number of such pairs that an atom of its first site has, on average.", "With the same couplings, quantum spins S would have mean-field and Curie–Weiss temperatures (S + 1)/S times as large as these classical ones.", "For Cr, Mn, Fe and Ni, r²SCAN's couplings are about 1.2 to 2.2 times too strong (judging by Alaei et al., arXiv:2504.15764). Classical spins order too low, which partly hides that in the temperature.", "The remaining notes are on the crystal's structure and ground state.", "r²SCAN can choose the wrong magnetic order, or give one to a crystal that really has none."], "caution": "The crystal's structure or ground state is in some doubt; see the notes after the results.", "structure": {"cell": {"a": 5.615, "c": 13.009}, "sites": [["Rb", "4i", 0.2619, 0.2619, 0], ["Cu", "4e", 0, 0.5, 0.25], ["Cr", "2b", 0, 0, 0.25], ["S", "8o", 0.232, 0.232, 0.3435]], "relaxed_in": "r²SCAN", "starting_structure": "a guess, made by putting other elements into another crystal's structure, and relaxing or resizing it with learned potentials"}, "values": {"curie_temperature_K": 9.4, "mean_field_temperature_K": 13, "curie_weiss_temperature_K": 13, "model_keeps_the_order": true, "magnon_bandwidth_meV": 6.0, "spin_wave_stiffness_meV_Å2": 20, "exchange_stiffness_pJ_per_m": 0.08, "mean_spins_with_what_they_induce_μB": {"Cr": 2.0}, "chief_couplings": [{"pair": "Cr–Cr", "distance_Å": 5.61, "neighbours": 4, "J_meV": 0.53}, {"pair": "Cr–Cr", "distance_Å": 6.5, "neighbours": 2, "J_meV": 0.44}, {"pair": "Cr–Cr", "distance_Å": 7.94, "neighbours": 4, "J_meV": 0.05}, {"pair": "Cr–Cr", "distance_Å": 8.59, "neighbours": 8, "J_meV": 0.01}]}, "ground_state": {"method": "r²SCAN", "program": "dft", "energy_above_hull_meV_per_atom": 0, "magnetic_order": "ferromagnetic", "kind_of_order_is_decided_in_this_method": false}, "notes_on_the_results": {"notes": ["They are fitted to E = −Σ J e·e over pairs of unit vectors, so a positive J favours parallel spins. There are 4 couplings, out to 8.6 Å, which take in those of longer bonds. The fit misses the energies by 0.02 meV per spin, where those energies span 3.0 meV per spin.", "All of one atom's couplings add up to: Cr +3.27 meV.", "In the model this order is stable against every small turn, so no spiral, canting or other order lies lower.", "The remaining notes are on the crystal's structure and ground state.", "The magnetic order is undecided, since the lowest states are too close to rank with confidence.", "The gap depends on the order: in r²SCAN and on the same k-points, another state, with opposed spins and no net moment, has a gap that is 0.18 eV wider.", "Calculated moments can open a gap as narrow as this crystal's in one that is really a metal, as r²SCAN's do in TaSe₂, though a real gap may also be wider."]}, "run_times": {"this_property": ["r²SCAN single point, 2 runs (18 atoms, 75 k-points, spin-polarised): 29 to 45 s each on 4 vCPUs (Intel Xeon).", "r²SCAN single point, 10 runs (36 atoms, spin-polarised): from 10 s to 51 s (both of those: 36 k-points) on 16 vCPUs, summing to 4.2 min.", "UppASD, classical Heisenberg Monte Carlo temperature scan with the model's ground state and spin waves (2 spins and 18 couplings per cell, supercells of some thousands of spins): 17 s on 16 vCPUs (Intel Xeon).", "Together these used 77 vCPU-minutes."]}}